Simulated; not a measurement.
{"formula": "KGaP2O7", "space_group": "P2_1/c", "property": "orbital make-up of the electronic states", "method": {"name": "r²SCAN, with Löwdin's projections of the states", "program": "our DFT code", "known_error": "In our tests on 61 crystals, our DFT code and VASP agreed within 0.05 eV on a centre and 1 point on a share nine times in ten, but another choice of orbitals often changes a share by 10 to 60% of itself, and typically moves a centre by 0.1 eV, or by 0.3 for an early metal's d and 0.7 for a metal's p."}, "notes": ["Our DFT code projects the states on free atoms' orbitals, made orthogonal by Löwdin's method, and our own script averages over energy, so counts and shares are approximate.", "A shell's centre is the mean energy of the middle 80% of its filled states, over all its element's atoms, and its marks are the means around their 10% and 90% points. Its count includes its share of the bonds, so a formally empty shell has one too.", "What a shell has below the lowest energy that is counted, as in the 2s bands of N, O and F, is left out, so its count can be short.", "Energies are from the valence-band top, and states are counted down to −12 eV, or −17 for K 3p and Ga 4s. A shell may have gaps between its marks, so its centre is a mean and needn't be a level. Weight in a distant band can pull a mark far out, and the centre too.", "The shares of the highest filled and the lowest empty state are means over any states that are degenerate with them. Those within 0.3 eV can differ, since a flatter band nearby can outweigh that state.", "The remaining notes are on the crystal's structure and ground state.", "The gap in r²SCAN is typically 20 to 30% too narrow, by our tests."], "caution": "Some of these results are doubtful; see the notes after them.", "values": {"filled_shells": {"K 3p": {"electrons_per_atom": 6.0, "centre_eV": -10.98, "lower_mark_eV": -11.0, "upper_mark_eV": -10.9}, "Ga 4s": {"electrons_per_atom": 0.5, "centre_eV": -7.62, "lower_mark_eV": -9.4, "upper_mark_eV": -3.8}, "Ga 4p": {"electrons_per_atom": 0.8, "centre_eV": -5.4, "lower_mark_eV": -7.8, "upper_mark_eV": -2.5}, "P 3p": {"electrons_per_atom": 1.1, "centre_eV": -5.27, "lower_mark_eV": -8.6, "upper_mark_eV": -2.3}, "O 2p": {"electrons_per_atom": 5.0, "centre_eV": -2.8, "lower_mark_eV": -6.9, "upper_mark_eV": -0.6}}, "shares_within_0.3_eV_of_the_valence_band_top_percent": {"O 2p": 98, "the rest": 1}, "shares_within_0.3_eV_of_the_conduction_band_bottom_percent": {"Ga 4s": 22, "O 2p": 6, "Ga 4p": 1, "P 3p": 1, "the rest": 70}, "shares_of_the_highest_filled_state_percent": {"O 2p": 98, "the rest": 1}, "shares_of_the_lowest_empty_state_percent": {"Ga 4s": 21, "O 2p": 4, "P 3p": 1, "Ga 4p": 1, "the rest": 74}}, "structure": {"cell": {"a": 7.328, "b": 9.856, "c": 8.182, "beta": 106.81}, "sites": [["K", "4e", 0.1753, 0.1788, 0.0544], ["Ga", "4e", 0.2368, 0.5999, 0.2608], ["P", "4e", 0.1311, 0.5966, 0.8316], ["P", "4e", 0.4408, 0.6358, 0.6915], ["O", "4e", 0.0055, 0.5058, 0.2785], ["O", "4e", 0.0811, 0.737, 0.7533], ["O", "4e", 0.1424, 0.592, 0.0163], ["O", "4e", 0.3196, 0.6049, 0.5122], ["O", "4e", 0.3386, 0.5573, 0.8149], ["O", "4e", 0.3586, 0.0781, 0.7652], ["O", "4e", 0.4526, 0.7148, 0.2434]], "relaxed_in": "r²SCAN", "starting_structure": "a calculated one from the Materials Project"}, "ground_state": {"method": "r²SCAN", "program": "our DFT code", "energy_above_hull_meV_per_atom": 0, "magnetic_order": "none"}, "notes_on_the_results": {"notes": ["The highest energy at which K 3p holds most of the states is −10.88 eV, and the next band begins 0.75 eV above that.", "The rest of the states lies in shells that aren't named, such as most elements' outer s, or in no orbital, as between the atoms. At the conduction-band bottom it is so large that the named shells are a poor description. Most metals' empty p shells aren't projected on, so their neighbours' counts and shares take in part of that weight."]}, "run_times": {"this_property": ["Our DFT code, r²SCAN single point with density of states (44 atoms, 48 k-points, 336-point k-mesh for the density of states): 2.0 min on 16 vCPUs (AMD EPYC)."]}}